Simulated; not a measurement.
{"material": "amorphous Fe₅₅Co₃₄B₁₁", "nominal_atomic_percent": {"B": 11.0, "Co": 34.0, "Fe": 55.0}, "how_its_cells_were_made": "The learned potential PET-OMat-S 1.0 cooled 4 melts of about 100 atoms (starting temperature 2600 to 2700 K) at 70 to 75 K/ps, with its pressure corrected to DFT's, to 45% of their starting temperature, and then to 300 K in a few ps. VASP, in r²SCAN at one k-point, with collinear spin from a ferromagnetic start, then relaxed each glass's atoms and volume at 0 K. So fast a quench leaves more disorder than a real glass has, and the composition may really crystallise or unmix.", "cell": "Number 2 of 4. One cell's values scatter about the glass's.", "atoms_in_the_cell": {"B": 11, "Co": 35, "Fe": 56}, "structure": {"method": "A learned potential's quench, relaxed in r²SCAN by VASP.", "cubic_cell_side_angstrom": 10.366, "positions_angstrom": {"B": [[3.28, 8.37, 1.62], [7.24, 4.48, 10.02], [5.16, 8.1, 4.48], [1.62, 8.19, 2.3], [6.62, 0.54, 3.13], [3.7, 3.3, 9.92], [2.9, 5.88, 4.03], [6.5, 5.4, 6.12], [0.39, 0.28, 5.13], [4.55, 5.5, 1.17], [5.88, 1.67, 4.66]], "Co": [[4.72, 0.08, 9.56], [8.04, 6.81, 6.43], [0.08, 3.39, 1.4], [8.1, 6.33, 9.06], [8.47, 0.05, 9.87], [0.81, 5.53, 1.38], [2.44, 1.71, 9.14], [7.57, 7.3, 2.07], [3.15, 2.08, 6.9], [1.3, 9.03, 6.34], [1.53, 7.79, 0.33], [2.52, 0.29, 4.99], [4.99, 4.22, 6.82], [3.78, 6.37, 7.62], [0.99, 3.31, 7.48], [2.82, 4.49, 5.73], [3.83, 8.65, 6.08], [4.22, 4.59, 3.2], [1.38, 3.85, 9.81], [0.65, 9.05, 3.89], [2.92, 6.4, 2.01], [8.72, 5.59, 0.94], [9.77, 3.12, 3.56], [1.44, 5.7, 7.58], [7.88, 3.35, 1.39], [9.15, 2.95, 7.4], [9.15, 1.4, 1.47], [8.9, 7.74, 4.08], [2.56, 10.13, 2.44], [0.99, 6.6, 3.63], [7.18, 4.41, 7.87], [2.22, 6.91, 5.72], [10.29, 6.98, 5.73], [10.06, 7.79, 7.9], [7.22, 0.35, 5.34]], "Fe": [[6.05, 3.91, 4.69], [9.2, 5.41, 3.3], [6.81, 6.55, 4.4], [8.8, 0.63, 7.61], [7.62, 2.39, 3.63], [9.09, 8.16, 10.21], [0.68, 1.18, 3.19], [4.27, 7.56, 10.31], [6.35, 8.65, 6.11], [6.62, 1.17, 0.87], [5.01, 9.72, 1.73], [4.76, 10.24, 4.13], [9.54, 5.29, 7.44], [10.19, 1.8, 9.46], [6.89, 8.94, 3.73], [6.88, 2.35, 6.57], [8.28, 4.34, 5.39], [3.1, 4.04, 8.14], [1.64, 4.22, 3.36], [5.52, 3.6, 0.72], [2.91, 10.2, 7.77], [2.76, 5.75, 9.92], [6.57, 0.33, 8.23], [2.92, 3.9, 1.34], [7.83, 8.63, 8.1], [0.81, 0.96, 7.09], [6.46, 8.78, 10.18], [9.33, 1.79, 5.44], [9.3, 4.07, 9.58], [6.07, 6.65, 7.85], [1.42, 2.4, 5.17], [8.97, 0.1, 3.62], [4.01, 1.58, 0.77], [7.91, 9.57, 1.66], [0.38, 4.65, 5.39], [5.06, 2.32, 8.61], [4.94, 0.59, 6.43], [5.06, 4.97, 9.27], [4.6, 6.24, 5.31], [1.5, 1.57, 0.92], [6.36, 6.29, 0.37], [2.92, 2.01, 2.97], [9.17, 9.31, 5.92], [4.9, 8.69, 8.11], [7.57, 2.37, 9.33], [3.1, 8.18, 3.84], [0.22, 9.81, 1.25], [0.51, 9.8, 8.99], [5.37, 2.28, 2.71], [6.54, 4.96, 2.49], [9.97, 7.54, 1.94], [4.07, 2.61, 4.92], [0.23, 6.2, 9.59], [5.16, 7.27, 2.47], [2.69, 9.8, 0.03], [2.19, 7.91, 8.34]]}}, "density": {"method": "The volume that VASP's r²SCAN gave after the learned potential's quench.", "known_error": "Against 31 measured amorphous metals it was 3% high on average, and its root-mean-square error in a change was 9%.", "g_per_cm3": 7.91}}